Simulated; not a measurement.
{"formula": "WFe2Pt", "space_group": "I-4m2", "property": "magnetic moments under pressure", "method": {"name": "r²SCAN, from cells of slightly less and more volume with the shape and atoms relaxed, at 0 K", "program": "dft", "known_error": "In our tests of r²SCAN on three strongly magnetic metals, the net moment's fall with pressure was within 12% of the measured one in two of them, but three times too small in YFe₂, and in 29 crystals whose d ln m/d ln V was 1 or more, another meta-GGA found no magnetic order in half, and typically differed by a factor of two in the rest."}, "notes": ["The values leave out spin–orbit coupling.", "The remaining notes are on the crystal's structure and ground state.", "r²SCAN puts the magnetic metals Cr, Fe and Co too low in energy beside many of their compounds, so one that has been made can seem unstable, most of all where that element is among its competing phases.", "r²SCAN can give a metal moments that are too large, or that the real one lacks, and can choose the wrong order."], "values": {"log_moment_slope_with_log_volume": 1.42, "hydrostatic_bulk_modulus_GPa": 235}, "structure": {"cell": {"a": 3.723, "c": 7.785}, "sites": [["W", "2a", 0, 0, 0], ["Fe", "2b", 0, 0, 0.5], ["Fe", "2c", 0, 0.5, 0.25], ["Pt", "2d", 0, 0.5, 0.75]], "relaxed_in": "r²SCAN", "starting_structure": "a calculated one from the Alexandria database"}, "ground_state": {"method": "r²SCAN", "program": "dft", "energy_above_hull_meV_per_atom": 166, "magnetic_order": "ferrimagnetic"}, "notes_on_the_results": {"notes": ["With 2% less and more volume (steps of 0.02 in ln V), and the shape and atoms relaxed, in the same magnetic order, the pressure changes by +4.95 and −4.46 GPa, which is a bulk modulus of 235 GPa. Each 1% of volume changes a by 0.36% and c by 0.28%.", "The integral of the spin density's size, which is 1.53 μB per atom, changes by −2.80% when squeezed and by +2.88% when stretched, so d ln m/d ln V is 1.42. The net moment changes by −0.040 and +0.038 μB per formula unit."]}, "run_times": {"this_property": ["r²SCAN relaxation in a fixed cell, 7 runs (4 atoms, 3,888 k-points, spin-polarised, 1 step): 18 to 31 s each on 16 vCPUs (Intel Xeon), summing to 2.9 min."]}}